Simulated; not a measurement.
{"formula": "CsYPuBr6", "space_group": "P-31c", "property": "relaxed structure and formation energy", "method": {"name": "r²SCAN+U (U = 1 eV on Pu)", "program": "dft", "known_error": "On 18 oxides and halides of Np and Pu in our tests, each left out of the fit of its elements' energies, it missed measured formation enthalpies by 0.04 eV per atom on average, but, partly against estimated enthalpies, it put some halides 0.05 to 0.27 too low."}, "notes": ["A learned potential took the relaxation's first steps, and DFT finished it. No distortion of lower symmetry was looked for, except any that an order of spins or orbitals brings, so the crystal may be unstable against one.", "The values with spin–orbit coupling rest on a further run, with no atom moved and the spins started along c. All the others leave it out.", "The hull is built from a list of measured and predicted phases of these elements, in the same method. Most of those were relaxed by a learned potential and then loosely by DFT, which in a few left the potential's cell as it was.", "The energies of the metals with a U, and of O₂, F₂ and Cl₂, each have a shift that is fitted to measured formation enthalpies.", "The density takes Pu's mass number as 244.", "Our list of phases has no other structure of this formula, so none was compared.", "The moments on plutonium are the spins alone, without the orbital moment, which opposes the spin and is usually as large or larger. The real moments on plutonium, and their order, may be quite different, or they may vanish. With five 5f electrons plutonium's real moment is about 1 μB at most, and with six it is zero, so a larger spin here doesn't mean a larger real moment.", "Plutonium has no stable isotope, so this crystal is radioactive.", "The formation energy isn't corrected for spin–orbit coupling.", "In our tests on NpO₂ and PuO₂, the gap in r²SCAN+U was 0.9 to 1.4 eV too narrow (against the measured gaps in McCleskey et al., J. Appl. Phys. 113, 013515, 2013).", "With spin–orbit coupling a gap in r²SCAN+U is usually too narrow, so it needn't be nearer the real one than the gap without.", "r²SCAN+U can choose the wrong magnetic order, or give one to a crystal that really has none."], "caution": "Some of these results are doubtful; see the notes after them.", "values": {"formation_energy_eV_per_atom": -2.065, "energy_above_hull_meV_per_atom": 6, "band_gap_eV": 0.9, "gap_is_direct": true, "least_direct_gap_eV": 0.9, "density_g_per_cm3": 3.96, "volume_Å3_per_atom": 44.01, "magnetic_order": "ferromagnetic", "kind_of_order_is_decided_in_this_method": false, "net_moment_μB_per_formula_unit": 6.0, "band_gap_with_spin_orbit_eV": 0.57, "dimensions_of_bonding": 3, "is_polar": false, "nearest_neighbours_Å": {"Y–Br": 2.81, "Pu–Br": 3.02, "Cs–Br": 3.65}, "neighbours": {"Cs": "6 Br at 3.65 Å [CsBr₆ octahedron, angles 84 to 96°]", "Y": "6 Br at 2.81 Å [YBr₆ octahedron, angles 86 to 96°]", "Pu": "6 Br at 3.02 Å [PuBr₆ octahedron, angles 79 to 96°]", "Br": "1 Y at 2.81 Å, 1 Pu at 3.02 Å and 1 Cs at 3.65 Å"}, "lowest_mixture_of_other_formulas": [{"formula": "Cs3Y2Br9", "space_group": "R-3c", "share_of_atoms": 0.389, "formation_energy_eV_per_atom": -2.173, "structure_is_from": "the Materials Project"}, {"formula": "PuBr2", "space_group": "P-3m1", "share_of_atoms": 0.333, "formation_energy_eV_per_atom": -1.874, "structure_is_from": "Alexandria"}, {"formula": "CsY2Br7", "space_group": "Pnma", "share_of_atoms": 0.278, "formation_energy_eV_per_atom": -2.166, "structure_is_by_analogy": true}], "energy_above_that_mixture_meV_per_atom": 6}, "structure": {"cell": {"a": 7.6, "c": 15.836}, "sites": [["Cs", "2b", 0, 0, 0], ["Y", "2c", "1/3", "2/3", 0.25], ["Pu", "2d", "2/3", "1/3", 0.25], ["Br", "12i", 0.021, 0.3809, 0.1461]], "relaxed_in": "r²SCAN+U (U = 1 eV on Pu)", "before_relaxation": {"source": "a calculated one from the Alexandria database", "space_group": "P-31c", "cell": {"a": 7.549, "c": 16.157}, "sites": [["Cs", "2b", 0, 0, 0], ["Y", "2c", "1/3", "2/3", 0.25], ["Pu", "2d", "2/3", "1/3", 0.25], ["Br", "12i", 0.0157, 0.3807, 0.1463]]}}, "notes_on_the_results": {"notes": ["Through its 6 Br, Y shares edges with 3 Pu. Through its 6 Br, Pu shares edges with 3 Y. That count leaves out Cs.", "The formation energy is relative to bcc Cs, hcp Y (ferromagnetic in r²SCAN, unlike the real metal; the moments lower that metal by about 40 meV per Y atom), Pu's fitted energy and solid Br₂.", "The magnetic order is undecided, since the lowest states are too close to rank with confidence. The spins lie 7.6 Å or more apart and hardly couple, so they would be paramagnetic at all but the lowest temperatures.", "Occupations of the f shells' natural orbitals, out of 1 for each spin, with U = 1 eV on Pu: Pu, majority 0.99 × 4, 0.97 × 2, 0.02 and minority 0.02, 0.01 × 5, 0.00. These 5f orbitals are found without spin–orbit coupling, which would mix them, so the real states are combinations of them.", "The electrons with a U may settle in several states, and this is the lowest that a search found in this cell.", "The band gap is direct, at M. Both edges of the gap belong to the majority spin. The valence bands are as high at Γ, to within 0.01 eV."]}, "run_times": {"relaxation_and_ground_state": ["The learned potential PET-OMat, first guess at the structure, which DFT may not use (18 atoms): 11 s on 4 vCPUs (AMD EPYC).", "r²SCAN+U single point, 6 runs (18 atoms, spin-polarised): from 37 s (12 k-points, light settings) to 2.2 min (32 k-points, light settings) on 4 vCPUs (Intel Xeon), summing to 9.7 min.", "r²SCAN+U single point, 5 runs (spin-polarised): from 41 s (18 atoms, 96 k-points) to 91 s (36 atoms, 16 k-points, light settings) on 16 vCPUs, summing to 5.4 min.", "r²SCAN+U search for the lowest filling of the orbitals, 2 runs (18 atoms, 4 k-points, spin-polarised, light settings): 34 to 35 s each on 4 vCPUs (Intel Xeon).", "r²SCAN+U relaxation, 3 runs (18 atoms, spin-polarised): from 2.0 min (75 k-points, 2 steps) to 3.8 min (32 k-points, 8 steps) on 16 vCPUs (Intel Xeon), summing to 8.1 min.", "r²SCAN+U single point with band energies, 3 runs (18 atoms, spin-polarised): from 70 s (32 k-points, bands at 10 k-points) to 1.9 min (75 k-points, bands at 40 k-points) on 16 vCPUs (Intel Xeon), summing to 4.5 min.", "r²SCAN+U+SOC single point with band energies, 2 runs (18 atoms, 32 k-points): 7.3 min (bands at 10 k-points) and 36 min (with a search for the band edges over many further k-points) on 16 vCPUs (Intel Xeon).", "Together these used 17 vCPU-hours."]}}